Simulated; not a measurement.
{"material": "amorphous SiO₂/largely crystalline HfO₂ with an oxide layer of Eu, at 3.6×10¹⁴ cations/cm²", "family": "thinner and thicker dipole layers between amorphous silica and largely crystalline hafnia", "design": {"dopant": "Eu", "codopant": null, "share": 50, "cations": 4}, "added_cations_1e14_per_cm2": {"Eu": 3.63}, "method": "Learned potentials made this structure. NEP89 quenched the two films, and PET-MAD relaxed them, and then, with every mass set to 25 u, melted the middle of the stack at 5000 K, held it at 3200 K for 4.5 ps, cooled it to 1400 K in 9 ps and then to 100 K, and relaxed it. r²SCAN in VASP at 420 eV (PAW, Γ point, dipole correction) then relaxed it for up to 12 steps, towards 0.12 eV/Å. Atoms tagged 0 stayed where the potentials put them, and those tagged 2 moved as one body. A threshold shift is the vacuum step of a blank, which is the same stack with a layer of HfO₂, less this stack's. The learned potential is poor for open 4f shells, so it melted Y in place of Eu, and only the DFT relaxation tells the two apart. There Eu is trivalent, with its 4f electrons held in the core, so their levels are left out of the gap. Our DFT code has no PAW file of Eu, Gd or Yb with 4f in the core, so VASP calculated these cells. The undoped ones are our DFT code's. The blank's layer has as many cations as this one. What HSE06 adds to the blank is taken from a blank with eight. No cell was tested for whether bonds still join the silica to the hafnia.", "check_against_measurements": "At this dose the method failed its check. With La, Al and Y, mean shifts from the blank were 0.165 V off, where predicting no shift gives 0.166, though the three came out in the measured order. From the stack with no layer, which wasn't the check's zero, they were 0.05 V off. The measured values were interpolated or scaled from other doses, and the other elements and quantities are unchecked at this one. No measured shift was compared for Eu.", "limits": "There is no silicon channel, gate metal or fixed charge, and the layer was put at the interface by hand. The potentials have no explicit long-range electrostatics. PET-MAD's energies favour large dipoles more than r²SCAN's do, so it probably exaggerates differences between layers. The slab's free faces can set its gap. The melt's height is fixed by an assumed volume for each oxide, which the added thickness mostly repeats.", "note": "This is one small glass. Its step scatters from glass to glass by 0.6 to 1.2 V, depending on the layer, so only the mean of many is a prediction. A state's shares are of its weight inside VASP's PAW spheres, and another division would give other shares.", "zero_of_the_shifts": "The blank only adds HfO₂ to HfO₂, which should shift nothing, yet its vacuum step lies 0.21 ± 0.05 V from that of the stack with no layer, for an unknown cause. So the zero of these shifts is unsure by about that much, and those from the blank were mostly more negative than the measured ones.", "threshold_shift_of_all_cells_V": {"mean": -0.26, "standard_error": 0.078, "cells": 127, "mean_from_the_stack_with_no_layer": -0.049}, "r2SCAN": {"vacuum_step_hafnia_less_silica_eV": -1.651, "slab_gap_eV": 3.896, "highest_filled_state_shares": {"O": 0.96, "Si": 0.01, "Hf": 0.01, "Eu": 0.01}, "lowest_empty_state_shares": {"O": 0.17, "Si": 0.0, "Hf": 0.82, "Eu": 0.01}, "threshold_shift_V": -0.167, "largest_force_left_eV_per_angstrom": 0.116, "dopants": {"Eu": {"effective_coordination_number": 5.31, "oxygen_bond_angstrom": 2.328, "share_of_its_oxygens_on_Si": 0.78, "share_of_its_oxygens_on_Hf": 0.44}}, "Si_O_Si_bridges": 39, "oxygens_on_one_Si": 18, "O_O_bonds": 0}, "structure_from_the_learned_potentials": {"cell_angstrom": [10.5, 10.5, 28.0], "elements": "O O O Si O O Si Si O O O O O O Si O O Si Si O O O Si O O Si Si Si Si O O O Si Si O O O O O O O O O Si O Si O O O O O O Si Si Si O Si O Si O Si O O Si O Si Si O O O O O O O Hf Hf O O O Hf O O O Hf O Hf Hf O O O O Hf O Hf O O Hf O Hf O Hf O O Hf O Hf O O O O O O Hf O O O O Hf Hf Hf O O O O O Hf O Hf O O O Hf Hf Hf O O Hf O Hf O O O O O O Eu O O Eu O O Eu O Eu", "tags": "0101010001001100011110011111000000101000011100110011001110000000111100112121111221111222211111112111122221221222211122112221111212112112212211211111111111", "positions_angstrom": [[1.491, 1.993, 8.842], [2.294, 4.173, 10.197], [9.067, 2.102, 5.337], [5.947, 8.519, 15.066], [9.126, 8.83, 7.494], [3.967, 0.759, 12.784], [10.117, 4.784, 8.218], [3.852, 3.66, 6.506], [1.049, 8.034, 7.561], [4.222, 9.043, 10.437], [8.272, 7.332, 5.494], [5.706, 0.946, 8.063], [7.195, 2.253, 9.669], [0.3, 10.216, 8.814], [5.2, 6.271, 7.12], [8.322, 10.027, 5.299], [3.523, 3.583, 8.066], [0.57, 0.966, 9.806], [3.123, 5.474, 10.764], [1.738, 3.186, 14.343], [9.002, 8.538, 12.776], [2.605, 4.09, 5.593], [10.39, 8.672, 8.497], [1.359, 0.414, 11.092], [9.031, 6.309, 11.517], [8.21, 2.207, 10.948], [9.058, 8.07, 14.403], [9.533, 4.789, 11.327], [1.323, 4.971, 5.968], [8.034, 4.657, 5.69], [4.728, 7.453, 6.114], [4.507, 6.543, 8.568], [7.152, 0.854, 8.815], [3.943, 8.838, 6.41], [2.783, 6.977, 10.147], [4.949, 4.838, 6.416], [10.095, 4.694, 9.81], [9.481, 3.463, 7.514], [6.614, 1.457, 5.618], [8.233, 0.871, 7.596], [0.058, 4.29, 5.228], [7.045, 10.206, 9.888], [3.835, 2.03, 10.277], [3.845, 7.914, 9.279], [1.112, 4.947, 7.596], [1.286, 8.006, 5.948], [9.656, 1.656, 10.41], [6.45, 4.167, 15.791], [4.82, 10.1, 5.983], [6.773, 6.34, 7.381], [8.296, 3.743, 11.515], [9.955, 8.108, 9.971], [9.26, 3.594, 5.897], [5.319, 1.043, 6.473], [2.82, 2.866, 9.336], [4.472, 4.883, 11.351], [4.876, 4.028, 15.454], [9.29, 6.03, 7.579], [9.034, 8.709, 5.87], [0.013, 8.662, 5.22], [8.076, 6.075, 6.497], [2.578, 8.879, 5.56], [1.52, 6.485, 5.471], [8.101, 0.973, 5.973], [5.364, 9.349, 13.823], [1.799, 6.887, 13.035], [9.747, 7.75, 11.552], [2.279, 5.608, 12.201], [3.565, 8.89, 7.989], [4.25, 2.17, 6.077], [2.947, 7.931, 13.479], [7.326, 1.527, 12.148], [6.906, 5.333, 22.073], [0.628, 1.242, 16.645], [4.194, 5.57, 22.173], [4.953, 8.896, 18.438], [3.988, 5.039, 14.557], [0.994, 10.342, 18.745], [0.664, 4.305, 16.328], [4.311, 1.667, 22.213], [8.218, 0.218, 22.215], [3.298, 1.145, 15.86], [8.122, 1.785, 17.238], [7.308, 10.449, 16.994], [9.248, 6.46, 14.465], [6.976, 7.26, 21.387], [1.412, 3.526, 20.604], [5.272, 7.283, 22.606], [10.492, 3.45, 22.192], [7.0, 8.306, 17.937], [6.169, 0.129, 18.654], [10.415, 4.768, 14.514], [1.387, 6.317, 14.479], [0.73, 9.312, 16.961], [8.43, 1.205, 19.869], [2.46, 5.875, 16.885], [9.568, 9.04, 22.008], [2.194, 6.321, 19.202], [3.704, 5.295, 18.343], [8.894, 3.631, 15.156], [9.88, 1.356, 18.292], [8.035, 8.018, 22.78], [8.321, 6.143, 20.242], [9.184, 5.07, 21.767], [5.701, 1.917, 20.78], [2.007, 2.631, 16.213], [2.725, 2.076, 21.131], [4.904, 5.357, 20.358], [5.41, 9.546, 16.339], [2.34, 4.982, 21.61], [2.989, 10.459, 22.372], [8.493, 8.974, 20.298], [6.396, 3.838, 20.625], [5.214, 7.148, 15.334], [3.499, 9.492, 19.927], [2.06, 3.816, 18.679], [10.267, 6.73, 22.253], [4.184, 8.897, 21.842], [3.21, 7.019, 15.469], [4.752, 0.624, 14.688], [4.641, 3.617, 22.688], [5.502, 10.478, 22.333], [8.029, 3.257, 21.671], [9.804, 3.422, 18.268], [9.152, 9.858, 17.605], [8.684, 7.6, 18.588], [8.935, 5.777, 17.591], [9.396, 1.762, 21.55], [6.775, 3.984, 18.739], [0.216, 0.312, 22.16], [4.641, 7.004, 18.111], [8.094, 3.903, 17.233], [6.838, 0.077, 20.707], [0.553, 5.356, 17.996], [0.149, 7.586, 18.0], [2.887, 7.31, 22.068], [1.698, 0.18, 20.639], [2.538, 8.647, 16.44], [1.304, 6.788, 20.861], [5.809, 8.731, 20.44], [0.398, 1.815, 20.107], [0.095, 5.153, 20.153], [0.846, 8.756, 20.976], [4.021, 3.73, 16.827], [6.705, 0.969, 15.219], [7.309, 2.713, 14.091], [0.815, 7.789, 12.109], [4.973, 2.774, 14.286], [5.378, 0.64, 10.953], [0.001, 4.4, 12.538], [7.598, 8.557, 15.116], [2.706, 9.605, 11.987], [10.212, 8.858, 15.225], [3.337, 3.564, 12.846]]}, "structure_after_r2SCAN": {"cell_angstrom": [10.5, 10.5, 28.0], "elements": "O O O Si O O Si Si O O O O O O Si O O Si Si O O O Si O O Si Si Si Si O O O Si Si O O O O O O O O O Si O Si O O O O O O Si Si Si O Si O Si O Si O O Si O Si Si O O O O O O O Hf Hf O O O Hf O O O Hf O Hf Hf O O O O Hf O Hf O O Hf O Hf O Hf O O Hf O Hf O O O O O O Hf O O O O Hf Hf Hf O O O O O Hf O Hf O O O Hf Hf Hf O O Hf O Hf O O O O O O Eu O O Eu O O Eu O Eu", "tags": "0101010001001100011110011111000000101000011100110011001110000000111100112121111221111222211111112111122221221222211122112221111212112112212211211111111111", "positions_angstrom": [[1.491, 1.993, 8.842], [2.268, 4.151, 10.175], [9.067, 2.102, 5.337], [6.101, 8.557, 14.853], [9.126, 8.83, 7.494], [3.945, 0.84, 12.826], [10.117, 4.784, 8.218], [3.852, 3.66, 6.506], [1.049, 8.034, 7.561], [4.192, 9.018, 10.445], [8.272, 7.332, 5.494], [5.706, 0.946, 8.063], [7.16, 2.253, 9.66], [0.317, 10.206, 8.82], [5.2, 6.271, 7.12], [8.322, 10.027, 5.299], [3.523, 3.583, 8.066], [0.556, 0.98, 9.781], [3.11, 5.455, 10.716], [1.85, 3.13, 14.256], [9.05, 8.541, 12.698], [2.605, 4.09, 5.593], [10.39, 8.672, 8.497], [1.289, 0.485, 11.118], [9.082, 6.264, 11.513], [8.215, 2.186, 10.902], [9.196, 8.06, 14.306], [9.556, 4.742, 11.319], [1.323, 4.971, 5.968], [8.034, 4.657, 5.69], [4.728, 7.453, 6.114], [4.507, 6.543, 8.568], [7.152, 0.854, 8.815], [3.943, 8.838, 6.41], [2.741, 6.95, 10.096], [4.949, 4.838, 6.416], [10.09, 4.652, 9.8], [9.481, 3.463, 7.514], [6.614, 1.457, 5.618], [8.233, 0.871, 7.596], [0.058, 4.29, 5.228], [7.111, 10.16, 9.84], [3.807, 2.025, 10.331], [3.821, 7.899, 9.274], [1.112, 4.947, 7.596], [1.286, 8.006, 5.948], [9.636, 1.676, 10.314], [6.619, 4.178, 15.68], [4.82, 10.1, 5.983], [6.773, 6.34, 7.381], [8.3, 3.705, 11.523], [9.99, 8.065, 9.949], [9.26, 3.594, 5.897], [5.319, 1.043, 6.473], [2.822, 2.854, 9.332], [4.494, 4.881, 11.223], [5.042, 4.03, 15.338], [9.29, 6.03, 7.579], [9.034, 8.709, 5.87], [0.013, 8.662, 5.22], [8.076, 6.075, 6.497], [2.578, 8.879, 5.56], [1.52, 6.485, 5.471], [8.101, 0.973, 5.973], [5.543, 9.457, 13.63], [1.883, 6.852, 12.992], [9.796, 7.706, 11.518], [2.298, 5.558, 12.162], [3.565, 8.89, 7.989], [4.25, 2.17, 6.077], [3.071, 7.864, 13.394], [7.384, 1.432, 12.081], [7.105, 5.253, 21.89], [0.794, 1.2, 16.497], [4.392, 5.49, 21.989], [5.179, 8.81, 18.263], [4.13, 5.025, 14.46], [1.175, 10.274, 18.577], [0.83, 4.255, 16.222], [4.509, 1.588, 22.029], [8.416, 0.139, 22.031], [3.473, 1.143, 15.84], [8.319, 1.721, 17.085], [7.502, 10.406, 16.822], [9.391, 6.45, 14.366], [7.174, 7.181, 21.203], [1.61, 3.446, 20.42], [5.471, 7.203, 22.422], [10.69, 3.371, 22.009], [7.163, 8.201, 17.783], [6.375, 0.038, 18.485], [10.586, 4.745, 14.442], [1.51, 6.291, 14.448], [0.916, 9.254, 16.815], [8.627, 1.115, 19.702], [2.634, 5.808, 16.75], [9.767, 8.961, 21.824], [2.415, 6.238, 19.054], [3.899, 5.231, 18.185], [9.075, 3.64, 15.108], [10.059, 1.295, 18.134], [8.233, 7.939, 22.596], [8.52, 6.064, 20.058], [9.383, 4.99, 21.583], [5.9, 1.837, 20.596], [2.155, 2.612, 16.13], [2.923, 1.997, 20.947], [5.103, 5.278, 20.174], [5.576, 9.527, 16.172], [2.538, 4.903, 21.426], [3.187, 10.38, 22.188], [8.692, 8.894, 20.114], [6.594, 3.759, 20.441], [5.382, 7.175, 15.057], [3.703, 9.409, 19.754], [2.242, 3.743, 18.496], [10.466, 6.65, 22.069], [4.382, 8.817, 21.659], [3.406, 6.94, 15.344], [4.902, 0.664, 14.648], [4.84, 3.538, 22.504], [5.7, 10.398, 22.149], [8.228, 3.178, 21.488], [9.982, 3.344, 18.139], [9.324, 9.763, 17.446], [8.882, 7.566, 18.398], [9.156, 5.725, 17.449], [9.594, 1.682, 21.366], [6.969, 3.913, 18.577], [0.415, 0.233, 21.976], [4.798, 6.941, 17.826], [8.307, 3.86, 17.105], [7.036, -0.002, 20.523], [0.751, 5.319, 17.859], [0.365, 7.53, 17.849], [3.086, 7.231, 21.885], [1.896, 0.101, 20.456], [2.692, 8.601, 16.256], [1.502, 6.708, 20.677], [6.007, 8.652, 20.256], [0.596, 1.742, 19.934], [0.304, 5.074, 19.982], [1.044, 8.677, 20.792], [4.21, 3.696, 16.712], [6.865, 0.964, 15.117], [7.487, 2.742, 13.968], [0.857, 7.751, 12.105], [5.129, 2.757, 14.203], [5.423, 0.509, 10.991], [0.039, 4.298, 12.493], [7.753, 8.602, 15.008], [2.656, 9.662, 12.048], [10.385, 8.847, 15.076], [3.432, 3.361, 12.661]]}, "run_times": ["melt and quench of 2 cells with the learned potential PET-MAD, 64 runs (154 atoms): 1,886 to 5,614 s each on 4 vCPUs (AMD EPYC, Intel Xeon).", "r²SCAN relaxation in VASP, 127 runs (154 atoms): 874 to 3,984 s each on 16 vCPUs (AMD EPYC, Intel Xeon).", "HSE06 single point in VASP, 4 runs (154 atoms): 1,485 to 1,872 s each on 16 vCPUs (AMD EPYC, Intel Xeon)."]}